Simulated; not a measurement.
{"formula": "CuAu12Al6", "space_group": "R-3", "property": "Mössbauer parameters", "of": {"nucleus": "197Au"}, "method": {"name": "r²SCAN", "program": "dft", "known_error": "Those of linear gold(I) were 11 to 38% too small, and those of square-planar gold(III) up to 1.9 mm/s off, most of all where the measured one is near zero."}, "notes": ["Spin–orbit coupling is left out, which can move the gradients at and beside Au. In our tests it moved some heavy elements' by next to nothing, and Bi's in Bi₂Se₃ by over half.", "The line was fitted to shifts from −1.47 to +2.45 mm/s, so one outside that range may be further off."], "caution": "The crystal's structure or ground state is in some doubt; see the notes after the results.", "values": {"sites": {"Au1": {"isomer_shift_mm_per_s": null, "quadrupole_splitting_mm_per_s": -1.02, "Vzz_1e21_V_per_m2": -9.16, "asymmetry": 0.54, "Vzz_axis": "towards a neighbouring Cu"}, "Au2": {"isomer_shift_mm_per_s": null, "quadrupole_splitting_mm_per_s": -0.47, "Vzz_1e21_V_per_m2": -4.16, "asymmetry": 0.57, "Vzz_axis": "at 36° to its shortest bond (to Al)"}}}, "structure": {"cell": {"a": 12.746, "c": 6.894}, "sites": [["Cu", "3a", 0, 0, 0], ["Au", "18f", 0.0333, 0.1497, 0.3277], ["Au", "18f", 0.0539, 0.237, 0.9152], ["Al", "18f", 0.0472, 0.7489, 0.4254]], "relaxed_in": "r²SCAN", "starting_structure": "a calculated one from the Alexandria database"}, "ground_state": {"method": "r²SCAN", "program": "dft", "energy_above_hull_meV_per_atom": 82, "magnetic_order": "none"}, "notes_on_the_results": {"notes": ["The parameters are for atoms at rest. Velocities are for the γ ray of 77.3 keV. The splitting has the sign of eQVzz, for the ground level's tabulated quadrupole moment Q of +547 mb (Stone, IAEA, INDC(NDS)-0833, 2021). A site's number counts its element's sites in the structure's order.", "At Au1 the isomer shift comes out as +2.41 mm/s.", "At Au2 the isomer shift comes out as +2.81 mm/s.", "By Löwdin's projections in the DFT code, Au1's d orbitals hold 9.66 electrons, and dxy + dx²−y² − (dxz + dyz)/2 − dz² is +0.03, with z along the axis of Vzz; Au2's d orbitals hold 9.68 electrons, and dxy + dx²−y² − (dxz + dyz)/2 − dz² is +0.02, with z along the axis of Vzz. These counts move charge from anions to cations, so they compare only between sites with like neighbours, and to about 0.03 electron. A positive imbalance makes Vzz more positive, but uneven p orbitals, which aren't counted, often outweigh it.", "The isomer shift is against a source in Pt, from the density at the nucleus by a straight line that is fitted to the measured shifts of 12 sites. It misses those by nearly a fifth of their range, so the shift isn't given as a value.", "The remaining notes are on the crystal's structure and ground state.", "The crystal's relaxation moved far from the starting structure."]}, "run_times": {"this_property": ["r²SCAN single point with electric field gradients (19 atoms, 640 k-points): 59 s on 16 vCPUs (Intel Xeon).", "r²SCAN single point with electric field gradients on a coarser k-mesh as a check (19 atoms, 7×7×7 k-mesh): 1.8 min on 4 vCPUs (Intel Xeon).", "r²SCAN single point (19 atoms, 7×7×7 k-mesh): 42 s on 16 vCPUs (Intel Xeon).", "Together these used 34 vCPU-minutes."]}}